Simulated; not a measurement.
{"series": "Capture at the levels of As_O in β-Ga₂O₃", "what_changes": "the charge", "about": "These values are gathered from the members' own records, and the series may have further members that aren't given here. A pair of members is compared in the methods that have both. The methods disagree on it if two put it in opposite orders, each by more than any stated margin, and it's otherwise too close to tell if one is within that margin. Signs are counted likewise. A percentage is null where the mean size is within the margin. Agreement between methods doesn't show that they're right.", "quantities": [{"quantity": "the level above the valence band, in eV", "methods_and_checks": ["DFT, in supercells of 120 to 224 sites, with the screened hybrid HSE06, r²SCAN with 1/ε∞ of exact exchange (DD-r²SCAN), the middle-range hybrid HISS and plain r²SCAN. Each has its own band edges and its own curves, along the line between the two charges' minima. A small v is a vacancy. HSE06's levels passed their lab check, missing 55 measured ones, mostly in Si, Ge and GaN, by 0.13 eV on average (10% of the gap), while HISS's and r²SCAN's failed it. HSE06's differences within a host missed by 0.14 eV, nearly their own mean size, its only three in oxides were about 0.4 eV too shallow, and no gate oxide or silicon nitride was checked."], "members": [{"member": "(+5/+4)", "note": "It lies on site 2 of O's 3 kinds (4 Ga at a mean 2.01 Å in the crystal). +4 is never the stable charge. Its own record has further notes. In As_O(+5), As has left its site. In As_O(+4), As has left its site.", "HSE06": 2.43, "DD-r²SCAN": 3.08, "HISS": 3.08, "r²SCAN": 1.48}, {"member": "(+4/+3)", "note": "It lies on site 2 of O's 3 kinds (4 Ga at a mean 2.01 Å in the crystal). +4 is never the stable charge. Its own record has further notes. In As_O(+4), As has left its site. In As_O(+3), As has left its site.", "DD-r²SCAN": 2.5, "HISS": 2.33, "r²SCAN": 1.01}, {"member": "(0/-1)", "note": "It lies on site 1 of O's 3 kinds (3 Ga at a mean 1.91 Å in the crystal). 0 is never the stable charge.", "HSE06": 2.9, "DD-r²SCAN": 3.68, "HISS": 3.61, "r²SCAN": 2.1}]}, {"quantity": "the mean of the two charges' relaxation energies, in eV", "methods_and_checks": ["DFT, in supercells of 120 to 224 sites, with the screened hybrid HSE06, r²SCAN with 1/ε∞ of exact exchange (DD-r²SCAN), the middle-range hybrid HISS and plain r²SCAN. Each has its own band edges and its own curves, along the line between the two charges' minima. A small v is a vacancy. These missed their lab check: 20 in HSE06, mostly in GaN, were too large by 0.17 eV on average (53% of their mean), as an offset and not a factor, though changes within a host were good to 28%."], "members": [{"member": "(+5/+4)", "note": "It lies on site 2 of O's 3 kinds (4 Ga at a mean 2.01 Å in the crystal). +4 is never the stable charge. Its own record has further notes. In As_O(+5), As has left its site. In As_O(+4), As has left its site. HSE06's, DD-r²SCAN's, HISS's and r²SCAN's rest on an extended curve.", "HSE06": 1.84, "DD-r²SCAN": 1.99, "HISS": 2.09, "r²SCAN": 1.67}, {"member": "(+4/+3)", "note": "It lies on site 2 of O's 3 kinds (4 Ga at a mean 2.01 Å in the crystal). +4 is never the stable charge. Its own record has further notes. In As_O(+4), As has left its site. In As_O(+3), As has left its site.", "HSE06": 1.56, "DD-r²SCAN": 1.64, "HISS": 1.69, "r²SCAN": 1.42}, {"member": "(0/-1)", "note": "It lies on site 1 of O's 3 kinds (3 Ga at a mean 1.91 Å in the crystal). 0 is never the stable charge.", "HSE06": 1.06, "DD-r²SCAN": 1.15, "HISS": 1.18, "r²SCAN": 0.98}], "agreement": {"margin": 0.03, "all methods": {"on_each_member's_sign": {"disagree": 0}, "on_each_pair's_order": {"disagree": 0}}, "DD-r²SCAN against HSE06": {"on_each_member's_sign": {"disagree": 0}, "on_each_pair's_order": {"disagree": 0}, "mean_difference": 0.107, "mean_absolute_difference_as_percent_of_the_mean_size": 7.2, "mean_absolute_difference_in_changes_between_members_as_percent_of_their_mean_size": 9.0}, "HISS against HSE06": {"on_each_member's_sign": {"disagree": 0}, "on_each_pair's_order": {"disagree": 0}, "mean_difference": 0.167, "mean_absolute_difference_as_percent_of_the_mean_size": 11.2, "mean_absolute_difference_in_changes_between_members_as_percent_of_their_mean_size": 16.7}, "r²SCAN against HSE06": {"on_each_member's_sign": {"disagree": 0}, "on_each_pair's_order": {"disagree": 0}, "mean_difference": -0.13, "mean_absolute_difference_as_percent_of_the_mean_size": 8.7, "mean_absolute_difference_in_changes_between_members_as_percent_of_their_mean_size": 11.5}}}, {"quantity": "the classical barrier to capturing an electron, in eV, where the level is in the gap and the curves give one under 2.5", "methods_and_checks": ["DFT, in supercells of 120 to 224 sites, with the screened hybrid HSE06, r²SCAN with 1/ε∞ of exact exchange (DD-r²SCAN), the middle-range hybrid HISS and plain r²SCAN. Each has its own band edges and its own curves, along the line between the two charges' minima. A small v is a vacancy. These missed their lab check: half of 16 in HSE06 were 0.12 to 2.3 eV where the measured activation energy is under 0.09, so a high one doesn't show that the real capture is slow."], "members": [{"member": "(+5/+4)", "note": "It lies on site 2 of O's 3 kinds (4 Ga at a mean 2.01 Å in the crystal). +4 is never the stable charge. Its own record has further notes. In As_O(+5), As has left its site. In As_O(+4), As has left its site. HSE06's, DD-r²SCAN's, HISS's and r²SCAN's rest on an extended curve.", "HSE06": 0.0, "DD-r²SCAN": 0.09, "HISS": 0.02, "r²SCAN": 0.0}, {"member": "(+4/+3)", "note": "It lies on site 2 of O's 3 kinds (4 Ga at a mean 2.01 Å in the crystal). +4 is never the stable charge. Its own record has further notes. In As_O(+4), As has left its site. In As_O(+3), As has left its site."}, {"member": "(0/-1)", "note": "It lies on site 1 of O's 3 kinds (3 Ga at a mean 1.91 Å in the crystal). 0 is never the stable charge.", "HSE06": 0.01, "HISS": 0.08, "r²SCAN": 0.0}]}, {"quantity": "the classical barrier to capturing a hole, in eV, where the level is in the gap and the curves give one under 2.5", "methods_and_checks": ["DFT, in supercells of 120 to 224 sites, with the screened hybrid HSE06, r²SCAN with 1/ε∞ of exact exchange (DD-r²SCAN), the middle-range hybrid HISS and plain r²SCAN. Each has its own band edges and its own curves, along the line between the two charges' minima. A small v is a vacancy. These missed their lab check: half of 16 in HSE06 were 0.12 to 2.3 eV where the measured activation energy is under 0.09, so a high one doesn't show that the real capture is slow."], "members": [{"member": "(+5/+4)", "note": "It lies on site 2 of O's 3 kinds (4 Ga at a mean 2.01 Å in the crystal). +4 is never the stable charge. Its own record has further notes. In As_O(+5), As has left its site. In As_O(+4), As has left its site.", "HSE06": 0.04, "r²SCAN": 0.02}, {"member": "(+4/+3)", "note": "It lies on site 2 of O's 3 kinds (4 Ga at a mean 2.01 Å in the crystal). +4 is never the stable charge. Its own record has further notes. In As_O(+4), As has left its site. In As_O(+3), As has left its site.", "HSE06": 0.01, "r²SCAN": 0.07}, {"member": "(0/-1)", "note": "It lies on site 1 of O's 3 kinds (3 Ga at a mean 1.91 Å in the crystal). 0 is never the stable charge. HSE06's, DD-r²SCAN's, HISS's and r²SCAN's rest on an extended curve."}]}]}